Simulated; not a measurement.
{"material": "amorphous Ga₇₄Al₂₆ oxide", "nominal_atomic_percent": {"Al": 10.4, "Ga": 29.6, "O": 60.0}, "how_its_cells_were_made": "The learned potential PET-MAD-S 1.6 cooled 6 melts of about 100 atoms (starting temperature 3100 to 3400 K) at 67 to 75 K/ps, with its pressure corrected to DFT's, to 45% of their starting temperature, and then to 300 K in a few ps. VASP, in r²SCAN+rVV10 without spin, then relaxed each glass's atoms and volume at 0 K. Springs kept the hot anions from pairing. So fast a quench leaves more disorder than a real glass has, and the composition may really crystallise or unmix.", "cell": "Number 3 of 6. One cell's values scatter about the glass's.", "atoms_in_the_cell": {"Al": 10, "Ga": 30, "O": 60}, "structure": {"method": "A learned potential's quench, last relaxed in r²SCAN+rVV10 by our DFT code.", "cubic_cell_side_angstrom": 10.458, "positions_angstrom": {"Al": [[5.99, 7.26, 2.48], [7.26, 0.88, 8.34], [8.46, 2.03, 0.35], [6.54, 4.76, 7.78], [6.65, 7.15, 10.01], [10.09, 9.94, 7.8], [5.36, 1.16, 10.29], [1.14, 2.13, 9.25], [9.14, 9.4, 10.35], [3.54, 3.73, 9.03]], "Ga": [[8.8, 3.83, 5.86], [9.55, 4.09, 8.55], [3.41, 7.05, 9.95], [0.46, 7.25, 9.1], [8.49, 6.27, 4.26], [3.75, 9.55, 4.91], [1.18, 1.63, 1.98], [1.37, 4.7, 6.38], [4.63, 5.22, 1.39], [2.86, 5.89, 3.6], [2.83, 7.22, 6.75], [0.78, 7.79, 4.96], [4.05, 9.23, 1.58], [2.54, 0.82, 7.21], [0.08, 1.18, 5.02], [5.85, 7.37, 5.65], [6.73, 2.98, 3.13], [8.57, 6.92, 7.48], [9.27, 10.05, 2.56], [5.5, 1.63, 5.87], [4.36, 4.7, 6.3], [1.41, 4.59, 0.89], [9.41, 3.77, 2.98], [8.34, 9.25, 5.31], [4.68, 9.2, 8.33], [2.16, 9.89, 10.07], [5.98, 10.33, 3.2], [2.76, 2.71, 4.52], [4.29, 2.33, 1.78], [0.14, 7.04, 2.03]], "O": [[2.68, 8.32, 0.68], [5.72, 0.13, 8.82], [1.34, 1.03, 0.26], [3.89, 0.1, 0.31], [0.76, 0.81, 8.01], [4.36, 3.08, 5.39], [0.4, 3.32, 1.89], [6.06, 1.55, 4.1], [9.74, 5.88, 8.68], [7.44, 8.14, 6.47], [3.77, 6.26, 5.22], [2.78, 2.08, 2.79], [7.06, 1.33, 6.69], [0.73, 6.28, 0.47], [3.79, 10.12, 3.17], [2.81, 4.8, 2.05], [9.68, 10.36, 6.02], [4.36, 2.7, 10.43], [5.23, 3.81, 2.46], [5.51, 9.01, 4.7], [3.95, 5.33, 10.12], [0.05, 3.62, 7.01], [2.23, 7.18, 8.56], [2.88, 4.83, 7.43], [1.93, 4.34, 4.63], [4.55, 7.96, 6.98], [8.91, 0.42, 0.93], [7.98, 3.76, 7.56], [7.04, 1.91, 9.8], [7.1, 6.18, 8.6], [8.93, 5.74, 5.96], [1.82, 1.45, 5.5], [8.01, 8.17, 10.04], [9.5, 8.01, 4.44], [5.05, 7.92, 9.67], [0.37, 9.1, 9.68], [9.55, 5.66, 2.86], [9.99, 8.17, 7.54], [6.03, 5.54, 6.25], [1.16, 6.5, 6.2], [4.13, 0.41, 6.22], [7.87, 10.07, 3.71], [2.76, 2.23, 8.32], [2.91, 9.78, 8.37], [6.32, 6.23, 1.05], [8.15, 2.91, 1.88], [6.85, 6.94, 3.95], [0.26, 0.56, 3.21], [9.77, 2.7, 9.73], [2.22, 8.79, 5.63], [7.77, 4.15, 4.19], [9.74, 8.58, 1.61], [4.32, 6.72, 2.58], [5.78, 1.18, 1.65], [1.75, 3.77, 9.78], [9.77, 2.78, 4.6], [5.88, 8.91, 1.9], [5.1, 3.84, 8.02], [8.69, 10.41, 8.76], [1.46, 7.14, 3.34]]}}, "density": {"method": "The volume that VASP's r²SCAN+rVV10 gave after the learned potential's quench.", "known_error": "It was 4% from the measured density (root mean square) in 45 oxide glasses and dense films.", "g_per_cm3": 4.82}, "thermal_conductivity": {"method": "Calculated by the harmonic theory of Allen and Feldman, in r²SCAN+rVV10 without spin, by our plane-wave PAW DFT code. That relaxed the cell's atoms again at its volume, to 0.003 eV/Å, and found its force constants by perturbation theory, at 500 eV and Γ. They were interpolated to 4×4×4 wavevectors, with the long-ranged forces of the Born charges. A mode's diffusivity sums its couplings to the others by the heat flux, and we gave that sum's delta function a Gaussian's standard deviation of 1.2 meV, which is four spacings of the lower half of the modes. The modes have Bose–Einstein statistics, and the structure is frozen at every temperature. Anharmonicity, the long free paths of sound waves, any electrons' heat and a film's interfaces are left out.", "known_error": "It usually reads low, and it failed its check on films. For about 55 bulk oxide glasses at room temperature, it gave a median 0.8 of the measured value, and 0.65 to 1.1 for eight in ten. About a quarter of those were measured as diffusivities, which we multiplied by our own heat capacities. For 19 oxide and nitride films the median was 0.8 too, but that range was 0.5 to 1.6, and it predicted the changes between one laboratory's films no better than assuming none. In–Zn and In–Ga–Zn oxides read 0.45 to 0.75, and no oxide of Hf or Zr could be checked. Other temperatures are nearly unchecked, and the cold values can be much lower still, as Si₃N₄'s was at 100 K.", "at_300_k_w_per_m_k": 0.949, "along_x_y_and_z_at_300_k_w_per_m_k": [0.957, 0.92, 0.969], "by_temperature_w_per_m_k": {"100 K": 0.474, "150 K": 0.661, "200 K": 0.791, "250 K": 0.883, "300 K": 0.949, "400 K": 1.03, "500 K": 1.08, "600 K": 1.11}}, "dielectric_response": {"method": "Perturbation theory in r²SCAN+rVV10 by our DFT code, on a shifted 2×2×2 mesh, with the ions' part from the harmonic modes at Γ. One soft mode can dominate that part in a cell.", "known_error": "These weren't themselves checked against measurements. In 356 oxide cells both constants were a median 2% above those of a method in VASP, whose static constant erred by about 25% against measured oxides. That one was 1.6 to 1.8 times too high for five of nine films with much La or Zr, and only 0.4 to 0.6 of the four highest measured constants, those of Nb₂O₅, SrTa₂O₆, LaLuO₃ and a bismuth borate.", "electronic_dielectric_constant": 3.38, "static_dielectric_constant": 10.5, "mean_born_charges_e": {"Al": 2.86, "Ga": 2.91, "O": -1.93}}, "run_times": ["r²SCAN+rVV10 relaxation, perturbation theory with a field and Allen–Feldman sums in our DFT code (100 atoms): 447 s on 16 vCPUs (AMD EPYC)."]}